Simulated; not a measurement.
{"formula": "BaPdThSe3", "space_group": "Cmcm", "property": "band gap", "method": {"name": "HSE06, without phonons or spin–orbit coupling, but for the values that name the coupling", "program": "dft", "known_error": "In our tests on nine compounds of Pd, Pt or Ir without moments, none an oxide, fluoride or chloride, HSE06 missed the measured gap by 0.3 eV on average, either way."}, "notes": ["The change that spin–orbit coupling makes to the gap is from HSE06 made self-consistent with it.", "Coordinates of k are in the reciprocal axes of the conventional cell."], "structure": {"cell": {"a": 4.228, "b": 14.198, "c": 10.643}, "sites": [["Ba", "4c", 0, 0.2517, 0.25], ["Pd", "4c", 0, 0.5302, 0.25], ["Th", "4a", 0, 0, 0], ["Se", "4c", 0, 0.9212, 0.25], ["Se", "8f", 0, 0.36, 0.5559]], "relaxed_in": "r²SCAN+rVV10", "starting_structure": "a calculated one from the Alexandria database"}, "values": {"band_gap_eV": 1.38, "gap_type": "indirect", "valence_top_at": "Γ", "conduction_bottom_at": "zone-boundary point k = (0, 1, 0)", "least_direct_gap_eV": 1.43, "least_direct_gap_at": "zone-boundary point k = (0, 1, 0)", "band_gap_with_spin_orbit_eV": 1.36, "least_direct_gap_with_spin_orbit_eV": 1.43}, "ground_state": {"method": "r²SCAN+rVV10", "program": "dft", "energy_above_hull_meV_per_atom": 1, "band_gap_eV": 1.02, "band_gap_with_spin_orbit_eV": 1.01, "magnetic_order": "none"}, "run_times": {"this_property": ["HSE06 single point with band energies (12 atoms, 81 k-points, bands at 5 k-points): 26 s on 16 vCPUs (AMD EPYC).", "HSE06 single point (12 atoms, 12 k-points): 20 s on 16 vCPUs (Intel Xeon).", "HSE06+SOC single point (12 atoms, 12 k-points): 2.4 min on 16 vCPUs (Intel Xeon).", "Together these used 50 vCPU-minutes."]}}